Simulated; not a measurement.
{"formula": "SrCuTeF", "space_group": "P4/nmm", "property": "large polarons", "method": {"name": "r²SCAN, by Fröhlich's model and Feynman's solution of it, from the band masses, the Born charges and the vibrations at Γ", "program": "dft", "known_error": "In our tests on six simple semiconductors and halides, the electrons' coupling lay within 20% of the value that follows from measurements in five (listed by Devreese, arXiv:cond-mat/0004497) and was half of it in CuCl (whose measured phonon we took from memory), and holes, edges of d or f bands and compounds of Pb, Bi or Po weren't tested."}, "notes": ["Spin–orbit coupling is left out. Where the edge is made of the p, d or f levels of Te, it can change a mass severalfold, and the other values change with the mass.", "Masses are in electron masses, at the polar phonons' energy from each band edge, and α is the Fröhlich coupling. The model leaves out short-range forces, which can trap a carrier whatever its α.", "The remaining notes are on the crystal's structure and ground state.", "r²SCAN puts Cu's and Ag's filled d levels too high, so such a compound's gap is typically 0.6 to 1.1 eV too narrow, and can close.", "With spin–orbit coupling a gap in r²SCAN is usually too narrow, so it needn't be nearer the real one than the gap without."], "caution": "Some of these results are doubtful; see the notes after them.", "values": {"electron_frohlich_coupling": null, "electron_polaron_binding_meV": null, "electron_polaron_mass_m_e": null, "hole_frohlich_coupling": null, "hole_polaron_binding_meV": null, "hole_polaron_mass_m_e": null, "mean_longitudinal_polar_phonon_meV": null}, "structure": {"origin_choice": 2, "cell": {"a": 4.24, "c": 9.206}, "sites": [["Sr", "2c", 0.25, 0.25, 0.3542], ["Cu", "2a", 0.75, 0.25, 0], ["Te", "2c", 0.25, 0.25, 0.8261], ["F", "2b", 0.75, 0.25, 0.5]], "relaxed_in": "r²SCAN", "starting_structure": "a calculated one from the Materials Project"}, "ground_state": {"method": "r²SCAN", "program": "dft", "energy_above_hull_meV_per_atom": 11, "magnetic_order": "none"}, "notes_on_the_results": {"notes": ["A vibration at Γ is too near zero to tell whether the crystal would distort. It lies at 16i cm⁻¹, and its kinetic energy is 60% Cu and 37% Te.", "ε∞ is 6.04. What follows is for the undistorted crystal, and leaves out any vibration that stays imaginary with the long wave's own field. By the others, 1/ε∞ − 1/ε₀, as a mean over directions, is 0.0871. The longitudinal polar modes that screen most lie between 16 and 42 meV. Of all this, only ε∞ counts as a value.", "Electrons, at Γ: the conductivity mass is 0.34, and α uses ⟨√m⟩² = 0.38. Summed over the polar modes, α is 1.28, and with a mean phonon of 28 meV the length √(ħ/2mω) is 19.0 Å. The polaron is bound by 36.4 meV, and its mass is 0.43. By direction and band, the masses run from about 0.24 to 1.3 or more, so one mass stands for them only roughly. None of these numbers for the electrons counts as a value, since the crystal may distort.", "Holes, at Γ: their bands are flat in some direction, so they have no mass, and the model doesn't apply."]}, "run_times": {"this_property": ["r²SCAN DFPT Γ-point phonons, permittivity and Born charges with their ground state (8 atoms, 100 k-points, 400-point k-mesh for the field's response in a reduced basis): 88 s on 16 vCPUs (AMD EPYC).", "r²SCAN single point with band energies (8 atoms, 64 k-points, bands at 49 k-points): 8 s on 4 vCPUs (AMD EPYC).", "Together these used 24 vCPU-minutes."]}}